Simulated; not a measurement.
{"formula": "YCuSi", "space_group": "P6_3/mmc", "property": "surface energy and work function", "of": {"face": "(0 0 0 1)", "terminations": ["CuSi, with Y at 1.92 Å beneath it as cut", "Y, with CuSi at 1.92 Å beneath it as cut"]}, "method": {"name": "r²SCAN on a slab", "program": "our DFT code", "known_error": "In our r²SCAN tests, work functions were 0.2 eV too low on average and up to 0.7 (37 faces of 16 crystals), and five elements' mean surface energies within 21% of measurement; compounds' are untested."}, "notes": ["The surface stress is rough: in our test on one face of a metal, it went from 0.8 to 1.9 N/m with the mesh and the thickness.", "The cut breaks 20.6 Y–Cu (3.05 Å) and 20.6 Y–Si (3.05 Å) bonds per nm², for the two new faces together.", "The slab's two sides differ, so its energy and stress are their means, and any pair of numbers is in the order of the terminations.", "The slab is bare and stoichiometric. A learned potential (PET-OMat) chose its cut and starting positions, from which r²SCAN relaxed it, with its middle held. A reconstruction may have been missed, and no other thickness was tried."], "values": {"mean_surface_energy_J_per_m2": 1.84, "work_function_eV": [5.07, 3.45], "mean_tensile_surface_stress_averaged_over_directions_N_per_m": 1.7, "outer_atoms_move_out_from_slab_middle_A": [{"Cu": 0.03, "Si": -0.13}, {"Y": -0.08}]}, "structure": {"cell": {"a": 4.098, "c": 7.678}, "sites": [["Y", "2a", 0, 0, 0], ["Cu", "2c", "1/3", "2/3", 0.25], ["Si", "2d", "1/3", "2/3", 0.75]], "relaxed_in": "r²SCAN", "starting_structure": "a measured one from the Crystallography Open Database", "slab": {"atoms": 12, "thickness_A": 15.4, "surface_cell": {"a": 4.1, "b": 4.1, "gamma": 120.0}}}, "ground_state": {"method": "r²SCAN", "program": "our DFT code", "energy_above_hull_meV_per_atom": 0, "magnetic_order": "none"}, "notes_on_the_results": {"notes": ["Another cut of this face gives 1.72 J/m².", "The remaining notes are on the crystal's structure and ground state.", "An estimate puts this formula's other structure higher. It rests on a stored DFT result in ABINIT's r²SCAN, shifted by a fit to the scale of our DFT code's r²SCAN. Only the shift depends on a structure that a learned potential relaxed."]}, "run_times": {"this_property": ["The learned potential PET-OMat, first guess at the structure, which DFT may not use (6 atoms): 7 s on 4 vCPUs (Intel Xeon).", "The learned potential PET-OMat, screening and relaxations of candidate slabs, 3 runs (at most 112 atoms): from 30 s (1 face) to 5.6 min (13 faces) on 16 vCPUs (AMD EPYC), summing to 7.2 min.", "Our DFT code, r²SCAN relaxation in a fixed cell (30 atoms, 36 k-points, cell with vacuum, 7 steps): 2.4 min on 4 vCPUs (Intel Xeon 6975P-C).", "Our DFT code, r²SCAN relaxation in a fixed cell, 4 runs (cell with vacuum): from 12 s (12 atoms, 81 k-points, 6 steps) to 51 s (24 atoms, 45 k-points, 6 steps) on 16 vCPUs (AMD EPYC), summing to 2.1 min.", "Our DFT code, r²SCAN single point, 5 runs: from 20 s (12 atoms, 1,008 k-points) to 68 s (24 atoms, 112 k-points, cell with vacuum) on 16 vCPUs (AMD EPYC), summing to 3.9 min.", "Our DFT code, r²SCAN single point, 4 runs: from 12 s (6 atoms, 1,764 k-points) to 55 s (6 atoms, 2,100 k-points) on 4 vCPUs, summing to 2.4 min.", "Together these used 3.9 vCPU-hours.", "These runs were for 5 cuts of its faces together."]}}